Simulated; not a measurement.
{"formula": "AgI", "space_group": "P6_3mc", "property": "relaxed structure and ground state", "method": {"name": "PBE", "program": "VASP 6.6.1", "in_general": "The crystal is relaxed with density functional theory in VASP, a plane-wave PAW code, using PBE, a GGA functional, with spin. DFT starts from a learned potential's guess (PET-MAD or PET-OMat) where that lies near the starting structure, and from the starting structure too where the guess goes far. A few collinear magnetic orders are tried wherever a moment survives, and the relaxation keeps the starting symmetry unless such an order lowers it. All this is at 0 K, for perfectly ordered crystals, without zero-point energy, spin–orbit coupling, a Hubbard U or long-range dispersion forces. VASP gives the energies, forces and stresses, and our own optimiser moves the atoms and the cell, with the stress corrected for the finite cutoff.", "caveats": ["Spin–orbit coupling, which is left out, may narrow this gap. In our tests on 207 iodides, pooled over methods from PBE and r²SCAN to hybrids and G₀W₀, it took 0.2 eV off the gap in the median, and up to 0.5."]}, "structure": {"cell": {"a": 4.684, "c": 7.659}, "sites": [["Ag", "2b", "1/3", "2/3", 0], ["I", "2b", "1/3", "2/3", 0.375]], "relaxed_in": "PBE", "starting_structure": "a measured one from the Crystallography Open Database", "before_relaxation": {"space_group": "P6_3mc", "cell": {"a": 4.59, "c": 7.52}, "sites": [["Ag", "2b", "1/3", "2/3", 0], ["I", "2b", "1/3", "2/3", 0.37]]}}, "values": {"volume_Å3_per_atom": 36.39, "density_g_per_cm3": 5.36, "formation_energy_eV_per_atom": -0.27, "band_gap_eV": 1.36, "least_direct_gap_eV": 1.36, "magnetic_order": "none"}, "measured": ["Measured at an unlisted temperature: a = 4.590 Å and c = 7.520 Å (Helmholz, The Journal of Chemical Physics, 1935; COD 1011025). Cells that old were often given in kX units, and so may be 0.2% too short. The relaxed volume is 6.1% larger. In the measured cell, the relaxed fractional coordinates put every atom within 0.02 Å of its measured place."], "notes_on_the_results": {"notes": ["Relaxed AgI: space group P6_3mc, 4 atoms in the primitive cell, 36.39 Å³ per atom, 5.36 g/cm³", "Neighbours: Ag has 4 I at 2.87 Å [AgI₄ tetrahedron]. I has 4 Ag at 2.87 Å.", "Formation energy: −0.270 eV per atom, from fcc Ag (space group Fm-3m) and solid I₂ (space group Cmce).", "Magnetism: no moments survive from a start with parallel spins.", "Band gap (PBE): 1.36 eV, direct, at Γ. Spin–orbit coupling, which is left out, may narrow this gap. In our tests on 207 iodides, pooled over methods from PBE and r²SCAN to hybrids and G₀W₀, it took 0.2 eV off the gap in the median, and up to 0.5."]}, "run_times": {"this_calculation": ["The learned potential PET-MAD, first guess at the structure, which DFT may not use (4 atoms): 11 s on 4 vCPUs (AMD EPYC).", "VASP, PBE single point (4 atoms, 48 k-points, spin-polarised, light settings): 17 s on 16 vCPUs (Intel Xeon).", "The learned potential PET-OMat, finite-difference Hessian to precondition DFT's relaxation, 2 runs (4 atoms): 8 s each on 4 vCPUs (Intel Xeon).", "VASP, PBE relaxation, 2 runs (4 atoms, 3 steps): 25 s (48 k-points) and 61 s (196 k-points) on 16 vCPUs (Intel Xeon).", "VASP, PBE single point with band energies (4 atoms, 75 k-points, bands at 63 k-points): 30 s on 16 vCPUs (AMD EPYC).", "Together these used 37 vCPU-minutes."]}}